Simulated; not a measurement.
{"material": "Cmc2₁ Si₂N₂O(010) on P6₃/mmc Co(10-11)", "what": "A dielectric film's permittivity, and the inverse capacitance of its ideal interface, calculated in r²SCAN+rVV10", "check_against_measurements": "The interface capacitance from this method failed its check against measurements, so it is only an ideal, abrupt interface's and shouldn't be taken for a real device's. On six measured capacitors it did worse than guessing, being about 60 m²/F too low for two of amorphous Al₂O₃, for which sapphire stood in, and from 7 too low to 9 too high for the others. The permittivities were far better than guessing, but also missed the bars that were set beforehand: the static one through a few crystals with soft modes, and the electronic one narrowly.", "cell": {"method": "Both lattices are from r²SCAN+rVV10 in VASP, and the electrode is strained to fit the film. This is the pair's smallest fit, whose faces needn't be those that would grow. The learned potential PET-MAD, with D3's dispersion, relaxed 32 placings and chose the endings and how the two lie. The potential has no spin, so it held the electrode rigid, with stand-ins for any Fe or Co. r²SCAN+rVV10 in our DFT code then relaxed the stack to 0.01 eV/Å, within any symmetry that it nearly had, and with the electrode's last 3 Å held where that potential left it. In DFT the electrode started as a ferromagnet. It wasn't searched for unstable modes, and nothing tests whether the two would react.", "film": {"bulk_lattice_lengths_A": [8.874, 5.489, 4.849], "atoms": 80, "thickness_between_outer_atoms_A": 20.6, "plane_at_the_interface_before_relaxing": "1 O and 2 Si and 2 N"}, "electrode": {"bulk_lattice_lengths_A": [2.466, 2.466, 4.003], "atoms": 48, "thickness_between_outer_atoms_A": 10.3, "plane_at_the_interface_before_relaxing": "8 Co", "strain_in_the_plane": "−1.7% and −2.2%"}, "shortest_distance_across": "1.99 Å, from the electrode's Co to the film's N"}, "definitions": "The permittivity is along the film's normal. For a film of thickness t, 1/C per area is t/(ε ε₀) plus this one interface's inverse capacitance, and a capacitor's other interface adds its own. t counts from where the film would begin if all its atoms had the density of its middle, and each Å by which that plane is moved into the film adds 11.29/ε m²/F. A negative value only means that the film acts thinner than t. The added oxide thickness is the same quantity in Å of SiO₂. The electrode's imperfect screening is included. A small part of that, the Fermi level's rise within its bands, was worked out from its levels outside the program. Here t counts from 0.48 Å above the electrode's highest atom. Our DFT code's own output counts t from the input's dielectric_boundary, midway between the two sides, and lacks that small part, so it prints another value.", "with_relaxed_ions": {"method": "r²SCAN+rVV10, on 6×3 k-points with 0.15 eV of Gaussian smearing. A charged sheet over the film draws in 3×10¹² electrons per cm², and the values come from a straight line through the potential's change in the film. The ions relax in its field, at 0 K, with the film free along its normal and in shear but clamped in its plane. Constant forces cancel those that the first relaxation left.", "program": "Our DFT code (PAW, 500 eV)", "known_error": "The permittivity was a median of 4% from measurements at room temperature, on 39 crystals, but four of the five measured above 30 came out 18 to 110% too high. The inverse capacitance failed its check, and in trials on about 40 stacks a thicker film, a tighter relaxation or an electrode's finer k-mesh moved it by up to 0.8 m²/F, but for one that then fell into another structure.", "moment_of_the_cell_bohr_magnetons": 86.6, "errors_from_the_lines_bend_and_any_leak_alone": {"permittivity": 0.02, "inverse_capacitance_m2_per_F": 0.07}, "static_permittivity": 6.14, "inverse_interface_capacitance_m2_per_F": -2.0, "added_oxide_thickness_A": -0.7}, "with_frozen_ions": {"method": "r²SCAN+rVV10, on 6×3 k-points with 0.15 eV of Gaussian smearing. A charged sheet over the film draws in 3×10¹² electrons per cm², and the values come from a straight line through the potential's change in the film. The ions are frozen.", "program": "Our DFT code (PAW, 500 eV)", "known_error": "The permittivity was 5% too high on average, against 36 measured crystals. This inverse capacitance wasn't compared with measurements. A k-mesh twice as fine moved it by up to 0.3 m²/F on ten electrodes. VASP repeated it within 0.5 on five of the six stacks that had a value in both codes.", "moment_of_the_cell_bohr_magnetons": 86.6, "errors_from_the_lines_bend_and_any_leak_alone": {"permittivity": 0.009, "inverse_capacitance_m2_per_F": 0.1}, "electronic_permittivity": 3.27, "inverse_interface_capacitance_m2_per_F": -2.5, "added_oxide_thickness_A": -0.9}, "bulk_crystal": {"method": "The dielectric response of the film's bulk crystal in r²SCAN+rVV10, along the film's normal, at 0 K and in a fixed cell", "program": "our DFT code", "known_error": "Against measurements, the electronic value was 5% too high on average (41 crystals). The static one was a median of 5% off (43), but up to 60% too high where a mode is soft, and over three times too high in rutile.", "pressure_at_this_lattice_GPa": -0.4, "static_permittivity": 6.12, "electronic_permittivity": 3.27}, "structure": {"about": "As relaxed above. The first 80 atoms are the film's.", "cell_in_the_plane_A": [[4.849, 0.0], [0.0, 8.874]], "symbols": "N N Si Si O O Si Si N N N N Si Si O O Si Si N N N N Si Si O O Si Si N N N N Si Si O O Si Si N N N N Si Si O O Si Si N N N N Si Si O O Si Si N N N N Si Si O O Si Si N N N N Si Si O O Si Si N N Co Co Co Co Co Co Co Co Co Co Co Co Co Co Co Co Co Co Co Co Co Co Co Co Co Co Co Co Co Co Co Co Co Co Co Co Co Co Co Co Co Co Co Co Co Co Co Co", "positions_A": "3.15 1.91 38.06; 3.15 6.98 38.06; 4.64 1.47 37.69; 4.64 7.42 37.69; 0.39 8.88 38.06; 2.50 4.44 37.15; 2.43 2.84 36.87; 2.43 6.05 36.87; 0.76 2.38 36.65; 0.76 6.51 36.65; 3.16 6.34 35.29; 3.16 2.55 35.29; 4.84 6.01 35.16; 4.84 2.87 35.16; 0.31 4.44 34.91; 2.67 8.88 34.44; 2.42 7.31 34.08; 2.42 1.58 34.07; 0.74 6.94 33.92; 0.74 1.94 33.92; 3.16 1.92 32.55; 3.16 6.97 32.55; 4.84 1.57 32.40; 4.84 7.32 32.41; 0.26 0.01 32.07; 2.68 4.44 31.68; 2.42 2.88 31.33; 2.42 6.01 31.33; 0.74 2.52 31.18; 0.74 6.36 31.18; 3.16 6.36 29.81; 3.16 2.53 29.81; 4.84 6.01 29.66; 4.84 2.88 29.66; 0.26 4.44 29.31; 2.68 0.01 28.94; 2.41 7.32 28.59; 2.42 1.57 28.59; 0.74 6.96 28.44; 0.74 1.93 28.44; 3.16 1.93 27.07; 3.16 6.96 27.07; 4.84 1.57 26.92; 4.84 7.32 26.92; 0.26 0.01 26.57; 2.68 4.44 26.21; 2.42 2.88 25.85; 2.41 6.01 25.85; 0.74 2.52 25.70; 0.74 6.36 25.70; 3.16 6.36 24.33; 3.16 2.53 24.33; 4.84 6.01 24.19; 4.84 2.88 24.18; 0.26 4.45 23.83; 2.68 0.01 23.48; 2.41 7.32 23.12; 2.42 1.57 23.12; 0.74 6.97 22.97; 0.74 1.93 22.96; 3.16 1.91 21.60; 3.16 6.98 21.60; -0.01 1.57 21.44; 4.84 7.32 21.45; 0.27 8.88 21.08; 2.69 4.45 20.80; 2.42 2.90 20.40; 2.41 5.99 20.40; 0.74 2.56 20.23; 0.73 6.31 20.25; 3.16 6.29 18.87; 3.17 2.59 18.88; 4.84 6.04 18.70; 0.00 2.87 18.69; 0.30 4.46 18.22; 2.62 8.87 18.48; 2.42 7.39 17.72; 2.42 1.47 17.78; 0.72 7.11 17.59; 0.72 1.84 17.51; 4.34 1.57 6.00; 4.34 3.96 6.32; 0.70 2.56 7.92; 0.70 4.94 8.25; 4.35 3.55 9.85; 4.33 5.91 10.15; 0.72 4.55 11.78; 4.39 2.46 12.04; 4.41 5.52 13.81; 0.83 3.49 13.93; 4.06 2.09 15.82; 4.88 4.41 15.95; 0.70 6.01 6.00; 0.70 8.39 6.32; 1.92 6.99 7.92; 1.92 0.50 8.25; 0.70 7.98 9.86; 0.71 1.48 10.14; 1.90 0.09 11.77; 0.67 6.88 12.07; 0.63 1.10 13.84; 1.81 7.89 13.91; 0.87 6.59 15.68; 0.26 8.79 16.32; 1.92 1.57 6.00; 1.92 3.96 6.32; 3.13 2.56 7.92; 3.13 4.94 8.25; 1.92 3.55 9.85; 1.92 5.91 10.15; 3.14 4.53 11.81; 1.93 2.46 12.04; 1.99 5.54 13.74; 3.29 3.40 13.97; 1.64 2.17 15.70; 2.49 4.47 15.81; 3.13 6.01 6.00; 3.13 8.39 6.32; 4.34 6.99 7.92; 4.34 0.50 8.25; 3.12 7.98 9.85; 3.14 1.48 10.15; 4.32 0.10 11.79; 3.13 6.89 12.06; 3.05 1.11 13.65; 4.31 7.94 13.97; 3.28 6.68 15.64; 2.80 8.95 15.70"}, "run_times": ["structure search with the learned potential PET-MAD and D3 (128 atoms): 568 s on 16 vCPUs (AMD EPYC).", "r²SCAN+rVV10 relaxation of the stack in our DFT code (128 atoms): 1,305 s on 32 vCPUs (AMD EPYC).", "r²SCAN+rVV10 gating of the stack with frozen ions in our DFT code (128 atoms): 1,106 s on 32 vCPUs (AMD EPYC).", "r²SCAN+rVV10 gating of the stack with relaxed ions in our DFT code (128 atoms): 2,700 s on 60 vCPUs (Intel Xeon).", "r²SCAN+rVV10 dielectric response of the bulk crystal in our DFT code (10 atoms): 39 s on 16 vCPUs (AMD EPYC)."]}